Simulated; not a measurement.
{"formula": "CaBiRuO6", "space_group": "P-31c", "property": "relaxed structure and formation energy", "method": {"name": "r²SCAN", "program": "dft", "known_error": "On oxides and halides in our tests, it missed measured formation enthalpies by 0.07 eV per atom and volumes by 1% on average. Its competing phases and elements may have used any of our builds. Put on one zero, their energies agreed within 0.13 meV per atom in nine of ten, but about one magnetic run in fifty ended in another state."}, "notes": ["A learned potential took the relaxation's first steps, and DFT finished it. No distortion of lower symmetry was looked for, except any that an order of spins or orbitals brings, so the crystal may be unstable against one.", "The values with spin–orbit coupling rest on a further run, with no atom moved and the spins started along c. All the others leave it out. In our tests on four compounds of Pb, formation energies lay 0.12 eV per atom below measured enthalpies on average without the coupling, and 0.03 below with it.", "The hull is built from a list of measured and predicted phases of these elements, in the same method. Most of those were relaxed by a learned potential and then loosely by DFT, which in a few left the potential's cell as it was.", "In our tests the cohesive energies of 22 transition metals missed by 0.4 eV per atom on average, and a compound carries its elements' errors in proportion.", "Without spin–orbit coupling, which lowers free atoms of Tl, Pb, Bi and Po, the cohesive energy is too high.", "The formation energy is relative to fcc Ca, rhombohedral Bi, hcp Ru and O₂ molecules.", "Our list of phases has no other structure of this formula, so none was compared.", "Its gap is called direct or indirect in the zone of the magnetic cell, which is twice as large as the crystal's primitive cell and folds its bands.", "The magnetic orders were compared without spin–orbit coupling, which is strong on Ru, and can change which is lowest.", "r²SCAN can choose the wrong magnetic order, or give one to a crystal that really has none."], "caution": "Some of these results are doubtful; see the notes after them.", "structure": {"cell": {"a": 5.375, "c": 9.853}, "sites": [["Ca", "2b", 0, 0, 0], ["Bi", "2c", "1/3", "2/3", 0.25], ["Ru", "2d", "2/3", "1/3", 0.25], ["O", "12i", 0.0256, 0.3763, 0.6392]], "relaxed_in": "r²SCAN", "before_relaxation": {"source": "a calculated one from the Alexandria database", "space_group": "P-31c", "cell": {"a": 5.525, "c": 9.721}, "sites": [["Ca", "2b", 0, 0, 0], ["Bi", "2c", "1/3", "2/3", 0.25], ["Ru", "2d", "2/3", "1/3", 0.25], ["O", "12i", 0.0399, 0.3785, 0.6382]]}}, "values": {"formation_energy_eV_per_atom": -1.564, "energy_above_hull_meV_per_atom": 30, "cohesive_energy_eV_per_atom": 4.64, "band_gap_eV": 0.79, "gap_is_direct": false, "least_direct_gap_eV": 0.91, "density_g_per_cm3": 6.01, "volume_Å3_per_atom": 13.69, "magnetic_order": "antiferromagnetic", "kind_of_order_is_decided_in_this_method": true, "net_moment_μB_per_formula_unit": 0.0, "formation_energy_with_spin_orbit_eV_per_atom": -1.513, "band_gap_with_spin_orbit_eV": 0.8, "dimensions_of_bonding": 3, "is_polar": false, "nearest_neighbours_Å": {"Ru–O": 1.94, "Bi–O": 2.13, "Ca–O": 2.39}, "neighbours": {"Ca": "6 O at 2.39 Å [CaO₆ octahedron]", "Bi": "6 O at 2.13 Å [BiO₆ octahedron, angles 76 to 96°]", "Ru": "6 O at 1.94 Å [RuO₆ octahedron, angles 85 to 92°]", "O": "1 Ru at 1.94 Å, 1 Bi at 2.13 Å (Ru–O–Bi 99°) and 1 Ca at 2.39 Å"}, "shortest_distances_of_other_pairs_Å": {"Bi–Ru": 3.1, "Ca–Bi": 3.96, "Ca–Ru": 3.96}, "lowest_mixture_of_other_formulas": [{"formula": "Ca3BiRu4O14", "space_group": "R-3m", "share_of_atoms": 0.611, "formation_energy_eV_per_atom": -1.84, "structure_is_by_analogy": true}, {"formula": "BiO2", "space_group": "C2/c", "share_of_atoms": 0.167, "formation_energy_eV_per_atom": -1.1, "structure_is_from": "the Materials Project"}, {"formula": "Ca2Bi2O7", "space_group": "Imma", "share_of_atoms": 0.153, "formation_energy_eV_per_atom": -1.86, "structure_is_by_analogy": true}, {"formula": "O2", "space_group": "C2/m", "share_of_atoms": 0.069, "formation_energy_eV_per_atom": -0.028, "structure_is_from": "the Materials Project"}], "energy_above_that_mixture_meV_per_atom": 30}, "notes_on_the_results": {"notes": ["Through its 6 O, Ca shares corners with 6 Bi and 6 Ru. Through its 6 O, Bi shares edges with 3 Ru, and corners with 6 Ca. Through its 6 O, Ru shares edges with 3 Bi, and corners with 6 Ca.", "A non-collinear magnetic order, of which none was calculated, is likely to be lower.", "Without a U, the gap in r²SCAN of a compound with moments on an open d shell can be several times too narrow."]}, "run_times": {"relaxation_and_ground_state": ["The learned potential PET-MAD, first guess at the structure, which DFT may not use (18 atoms): 13 s on 4 vCPUs (AMD EPYC).", "r²SCAN single point, 6 runs (18 atoms): from 13 s (75 k-points, light settings) to 21 s (48 k-points, spin-polarised) on 4 vCPUs (AMD EPYC), summing to 1.8 min.", "r²SCAN single point, 8 runs (spin-polarised): from 9 s (36 atoms, 48 k-points, light settings) to 33 s (36 atoms, 90 k-points) on 16 vCPUs (AMD EPYC), summing to 2.3 min.", "r²SCAN relaxation, 2 runs (spin-polarised, 6 steps): 19 s (18 atoms, 196 k-points) and 36 s (36 atoms, 54 k-points) on 16 vCPUs (AMD EPYC).", "r²SCAN single point with band energies, 3 runs (36 atoms, spin-polarised): from 18 s (24 k-points, bands at 11 k-points) to 73 s (90 k-points, bands at 95 k-points) on 16 vCPUs (AMD EPYC), summing to 2.1 min.", "r²SCAN+SOC single point with band energies (36 atoms, 24 k-points, bands at 11 k-points): 5.3 min on 16 vCPUs (AMD EPYC).", "Together these used 3.0 vCPU-hours."]}}